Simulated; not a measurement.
{"formula": "La4CoAu", "space_group": "C2/c", "property": "plasma frequency and Fermi velocity", "method": {"name": "r²SCAN", "program": "The DFT code and BoltzTraP2 26.3.1", "known_error": "In our tests on 28 metals, its plasma frequencies missed the measured ones by 13% in the median and were mostly too high, most of all in the magnets Fe and FeSn, at 1.7 and 2.6 times the measured."}, "notes": ["BoltzTraP2 interpolated the bands from 3372 irreducible k-points. The sums over the Fermi surface are at 300 K, without spin–orbit coupling. The plasma frequency is Drude's, unscreened. All electrons are taken to have one mean free path λ, which isn't calculated. Correlations that make electrons heavier are left out.", "The remaining notes are on the crystal's structure and ground state.", "r²SCAN puts the magnetic metals Cr, Fe and Co too low in energy beside many of their compounds, so one that has been made can seem unstable, most of all where that element is among its competing phases."], "caution": "The crystal's structure or ground state is in some doubt; see the notes after the results.", "structure": {"cell": {"a": 9.2, "b": 14.31, "c": 7.114, "beta": 127.24}, "sites": [["La", "8f", 0.1631, 0.2213, 0.1751], ["La", "8f", 0.2353, 0.0266, 0.7552], ["Co", "4e", 0, 0.0997, 0.25], ["Au", "4e", 0, 0.625, 0.25]], "relaxed_in": "r²SCAN", "starting_structure": "a calculated one from the Alexandria database"}, "values": {"plasma_frequency_eV": 2.03, "rms_fermi_velocity_1e5_m_per_s": 2.32, "resistivity_times_mean_free_path_1e-16_ohm_m2": 29.5, "lowest_plasma_frequency_eV": 1.78, "highest_plasma_frequency_eV": 2.21, "resistivity_times_mean_free_path_along_best_axis_1e-16_ohm_m2": 24.9, "resistivity_times_mean_free_path_along_worst_axis_1e-16_ohm_m2": 36.5}, "ground_state": {"method": "r²SCAN", "program": "dft", "energy_above_hull_meV_per_atom": 75, "magnetic_order": "none"}, "notes_on_the_results": {"notes": ["The plasma frequency is 2.21 eV at 7° from the normal to the bc plane, 2.07 at 7° from c and 1.78 along b, with a root mean square of 2.03. On their own k-mesh, these sums have 0.91 states per eV and atom at the Fermi level.", "The resistivity times λ is 24.9 × 10⁻¹⁶ Ω m² at 5° from the normal to the bc plane, 29.3 at 5° from c and 36.5 along b, with a harmonic mean of 29.5.", "The remaining notes are on the crystal's structure and ground state.", "Started from a learned potential's guess instead, DFT relaxes the crystal into another form, with space group C2/c and 29.35 Å³ per atom, which is 16 meV per atom lower, and which the energy above the hull doesn't count."]}, "run_times": {"this_property": ["r²SCAN single point with band energies, 11 runs (12 atoms, 150 k-points): from 24 s (bands at 63 k-points) to 1.7 min (bands at 1,243 k-points) on 16 vCPUs (AMD EPYC), summing to 10 min.", "BoltzTraP2, band interpolation and Boltzmann transport, 4 runs (12 atoms, 9 bands): from 3 s (63 irreducible k-points) to 12 s (1,243 irreducible k-points) on 4 vCPUs (Intel Xeon), summing to 22 s.", "BoltzTraP2, band interpolation and Boltzmann transport (12 atoms, 9 bands, 3,372 irreducible k-points): 28 s on 32 vCPUs (AMD EPYC).", "Together these used 3.0 vCPU-hours."]}}